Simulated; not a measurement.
{"material": "amorphous SiO₂/largely crystalline HfO₂ with an oxide layer of 75% Gd and 25% Ge", "family": "dipole layers between amorphous silica and largely crystalline hafnia", "design": {"dopant": "Ge", "codopant": "Gd", "share": 75}, "added_cations_1e14_per_cm2": {"Gd": 5.44, "Ge": 1.81}, "method": "Learned potentials made this structure. NEP89 quenched the two films, and PET-MAD relaxed them, and then, with every mass set to 25 u, melted the middle of the stack at 5000 K, held it at 3200 K for 4.5 ps, cooled it to 1400 K in 9 ps and then to 100 K, and relaxed it. r²SCAN in VASP at 420 eV (PAW, Γ point, dipole correction) then relaxed it for up to 12 steps, towards 0.12 eV/Å. Atoms tagged 0 stayed where the potentials put them, and those tagged 2 moved as one body. A threshold shift is the vacuum step of a blank, which is the same stack with a layer of HfO₂, less this stack's. The learned potential is poor for open 4f shells, so it melted Y in place of Gd, and only the DFT relaxation tells the two apart. There Gd is trivalent, with its 4f electrons held in the core, so their levels are left out of the gap. Our DFT code has no PAW file of Eu, Gd or Yb with 4f in the core, so VASP calculated these cells. The undoped ones are our DFT code's.", "check_against_measurements": "This method missed its check: for six elements, differences between mean shifts were 0.32 V off, where 0.25 was allowed and predicting no change gives 0.44. That supports a large change's direction, and not its size. The other quantities are unchecked. Measured with Gd alone, in other stacks: about −0.35 V from a cap of unknown dose, though +0.11 V without the gate's silicon overlayer (Caraveo-Frescas et al., Applied Physics Letters, 2012). No measured shift was compared for Ge.", "limits": "There is no silicon channel, gate metal or fixed charge, and the layer was put at the interface by hand. The potentials have no explicit long-range electrostatics. PET-MAD's energies favour large dipoles more than r²SCAN's do, so it probably exaggerates differences between layers. The slab's free faces can set its gap. The melt's height is fixed by an assumed volume for each oxide, which the added thickness mostly repeats.", "note": "This is one small glass. Its step scatters from glass to glass by 0.6 to 1.2 V, depending on the layer, so only the mean of many is a prediction. A state's shares are of its weight inside VASP's PAW spheres, and another division would give other shares.", "zero_of_the_shifts": "The blank only adds HfO₂ to HfO₂, which should shift nothing, yet its vacuum step lies 0.26 ± 0.05 V from that of the stack with no layer, for an unknown cause. So the zero of these shifts is unsure by about that much, and those from the blank were mostly more negative than the measured ones.", "threshold_shift_of_all_cells_V": {"mean": -0.382, "standard_error": 0.074, "cells": 127, "mean_from_the_stack_with_no_layer": -0.122}, "r2SCAN": {"vacuum_step_hafnia_less_silica_eV": -0.744, "slab_gap_eV": 4.172, "highest_filled_state_shares": {"Si": 0.0, "O": 0.95, "Hf": 0.05, "Gd": 0.0, "Ge": 0.0}, "lowest_empty_state_shares": {"Si": 0.01, "O": 0.27, "Hf": 0.53, "Gd": 0.15, "Ge": 0.04}, "threshold_shift_V": -0.107, "largest_force_left_eV_per_angstrom": 0.341, "dopants": {"Gd": {"effective_coordination_number": 5.31, "oxygen_bond_angstrom": 2.297, "share_of_its_oxygens_on_Si": 0.33, "share_of_its_oxygens_on_Hf": 0.78}, "Ge": {"effective_coordination_number": 3.99, "oxygen_bond_angstrom": 1.752, "share_of_its_oxygens_on_Si": 0.38, "share_of_its_oxygens_on_Hf": 0.62}}, "Si_O_Si_bridges": 42, "oxygens_on_one_Si": 12, "O_O_bonds": 0}, "structure_from_the_learned_potentials": {"cell_angstrom": [10.5, 10.5, 29.0], "elements": "Si O Si O O O O O O Si O O O O Si Si O Si O Si O O O O Si O Si Si O O Si O O Si Si Si O O O Si O Si O O O Si Si Si Si O O O O O O O O O O O Si Si O O Si O O Si O O O O O O O Hf Hf O O Hf O O O Hf O O Hf O Hf O O Hf O Hf O O Hf Hf O O Hf O O Hf O O O O Hf Hf Hf O O O O O Hf O Hf O O O O O O O O Hf Hf O O O Hf Hf Hf O O O O O O Hf Hf O Gd Gd O O O Gd O Ge O O Ge Gd O O O O Gd O O O Gd", "tags": "000101000011010100011110011110011111011001010010000110010001110111100011112121111121212121212111112212112121222211122122222112111221221212221222111111111111111111111", "positions_angstrom": [[9.522, 5.212, 6.443], [1.116, 10.161, 7.654], [8.882, 2.516, 6.437], [9.925, 9.618, 14.817], [2.77, 6.05, 5.611], [6.759, 2.992, 13.379], [8.828, 3.955, 5.66], [6.67, 3.954, 9.009], [2.35, 8.626, 5.729], [1.227, 9.735, 6.064], [0.555, 8.195, 12.717], [10.023, 4.853, 12.539], [7.623, 1.512, 6.17], [4.375, 8.243, 10.119], [9.323, 7.994, 6.383], [3.519, 4.482, 9.203], [2.025, 3.406, 5.348], [4.542, 7.228, 8.894], [2.175, 1.933, 7.399], [10.31, 1.319, 10.767], [8.75, 0.916, 10.665], [0.297, 1.471, 9.25], [0.399, 2.451, 11.722], [5.944, 7.46, 8.075], [6.15, 8.318, 6.695], [2.774, 9.357, 11.93], [0.082, 8.273, 14.265], [10.16, 7.814, 9.479], [2.677, 0.739, 9.777], [8.635, 5.38, 7.811], [1.447, 2.0, 5.942], [6.766, 9.792, 10.561], [6.194, 2.114, 10.907], [6.658, 9.54, 12.163], [9.29, 5.371, 11.248], [3.22, 5.189, 12.128], [1.71, 0.561, 5.221], [4.255, 3.079, 9.448], [5.259, 8.78, 12.51], [3.375, 7.465, 6.179], [9.518, 6.581, 5.601], [6.011, 1.882, 12.503], [7.717, 8.217, 6.275], [4.542, 5.717, 9.392], [3.365, 7.484, 7.805], [2.111, 4.739, 6.325], [1.201, 9.055, 11.512], [8.258, 4.146, 8.786], [6.875, 0.624, 7.336], [3.033, 4.495, 7.62], [9.944, 7.774, 7.889], [6.832, 0.472, 12.952], [2.152, 4.822, 13.28], [5.924, 9.937, 6.788], [8.842, 2.826, 8.034], [9.1, 8.887, 10.045], [4.935, 7.755, 5.724], [0.576, 4.932, 6.823], [10.242, 9.147, 5.695], [1.102, 8.356, 10.067], [8.162, 10.163, 9.794], [5.805, 2.659, 9.447], [5.98, 1.523, 8.328], [10.027, 6.405, 10.229], [3.977, 8.257, 11.668], [8.884, 4.161, 10.26], [7.895, 8.696, 12.743], [1.67, 0.915, 8.552], [10.326, 1.927, 6.065], [8.086, 10.448, 8.181], [2.672, 4.629, 10.641], [0.572, 0.036, 11.547], [8.694, 10.442, 17.127], [9.671, 6.344, 17.312], [1.328, 4.674, 23.774], [2.232, 8.831, 16.948], [8.333, 6.119, 22.244], [4.706, 0.909, 20.117], [1.299, 7.858, 15.282], [9.908, 6.614, 19.251], [6.623, 1.841, 17.732], [0.329, 4.647, 15.257], [6.576, 2.284, 21.768], [6.558, 0.753, 19.39], [1.322, 2.231, 23.712], [0.471, 8.885, 18.024], [3.077, 3.527, 23.351], [1.302, 6.47, 20.106], [6.578, 3.534, 23.355], [1.166, 0.866, 19.98], [4.831, 9.925, 23.771], [2.976, 0.743, 19.079], [10.075, 7.526, 21.753], [0.164, 2.947, 19.785], [8.458, 0.752, 20.062], [3.116, 9.159, 18.875], [9.834, 10.47, 18.69], [5.636, 7.524, 15.827], [6.581, 10.253, 21.958], [8.334, 9.931, 23.769], [3.24, 4.276, 18.243], [3.081, 4.998, 21.959], [2.334, 0.281, 17.007], [3.065, 7.338, 19.646], [10.078, 10.253, 21.947], [7.018, 8.902, 15.396], [3.076, 2.276, 21.763], [4.866, 6.603, 20.02], [4.831, 0.868, 22.249], [10.081, 8.78, 23.337], [1.329, 0.865, 22.236], [10.07, 2.28, 21.757], [2.481, 3.947, 16.495], [4.656, 4.609, 12.619], [8.159, 6.191, 20.146], [8.329, 2.238, 23.72], [4.831, 6.116, 22.247], [9.785, 4.493, 19.012], [3.083, 8.779, 23.341], [6.591, 7.532, 21.762], [3.085, 7.525, 21.758], [3.083, 10.249, 21.95], [4.825, 4.677, 23.779], [1.944, 3.662, 19.59], [2.789, 6.452, 17.824], [1.331, 7.483, 23.706], [6.221, 9.407, 19.082], [5.773, 4.507, 14.292], [6.748, 7.535, 19.502], [8.341, 7.488, 23.719], [6.58, 5.004, 21.965], [7.277, 4.202, 16.166], [8.329, 0.872, 22.242], [1.33, 6.111, 22.24], [0.3, 3.381, 13.694], [4.824, 2.234, 23.724], [1.862, 2.06, 13.964], [4.836, 7.484, 23.717], [8.33, 4.682, 23.776], [10.08, 4.998, 21.955], [8.707, 8.388, 19.027], [6.586, 8.781, 23.347], [10.077, 3.528, 23.347], [1.332, 9.925, 23.761], [2.588, 1.401, 11.877], [3.082, 1.993, 15.745], [6.744, 6.37, 14.274], [6.632, 7.139, 17.502], [3.381, 6.836, 12.113], [9.445, 4.067, 16.761], [4.51, 5.802, 15.297], [6.031, 3.352, 17.08], [3.988, 8.536, 16.058], [7.956, 6.151, 11.82], [8.018, 7.047, 13.306], [8.315, 0.538, 15.008], [4.474, 1.574, 12.843], [10.182, 1.979, 18.13], [5.051, 3.007, 15.604], [9.388, 7.133, 14.422], [8.671, 8.205, 16.726], [3.624, 2.233, 17.99], [9.449, 2.377, 14.823], [5.24, 4.356, 18.243], [2.243, 5.75, 15.308]]}, "structure_after_r2SCAN": {"cell_angstrom": [10.5, 10.5, 29.0], "elements": "Si O Si O O O O O O Si O O O O Si Si O Si O Si O O O O Si O Si Si O O Si O O Si Si Si O O O Si O Si O O O Si Si Si Si O O O O O O O O O O O Si Si O O Si O O Si O O O O O O O Hf Hf O O Hf O O O Hf O O Hf O Hf O O Hf O Hf O O Hf Hf O O Hf O O Hf O O O O Hf Hf Hf O O O O O Hf O Hf O O O O O O O O Hf Hf O O O Hf Hf Hf O O O O O O Hf Hf O Gd Gd O O O Gd O Ge O O Ge Gd O O O O Gd O O O Gd", "tags": "000101000011010100011110011110011111011001010010000110010001110111100011112121111121212121212111112212112121222211122122222112111221221212221222111111111111111111111", "positions_angstrom": [[9.522, 5.212, 6.443], [1.116, 10.161, 7.654], [8.882, 2.516, 6.437], [9.772, 9.747, 14.752], [2.77, 6.05, 5.611], [6.77, 3.084, 13.227], [8.828, 3.955, 5.66], [6.67, 3.954, 9.009], [2.35, 8.626, 5.729], [1.227, 9.735, 6.064], [0.428, 8.409, 12.586], [9.905, 4.992, 12.564], [7.623, 1.512, 6.17], [4.367, 8.269, 10.089], [9.323, 7.994, 6.383], [3.504, 4.495, 9.18], [2.025, 3.406, 5.348], [4.542, 7.228, 8.894], [2.175, 1.933, 7.399], [10.268, 1.433, 10.723], [8.733, 0.944, 10.622], [0.32, 1.541, 9.22], [0.25, 2.665, 11.599], [5.944, 7.46, 8.075], [6.15, 8.318, 6.695], [2.764, 9.39, 11.914], [-0.037, 8.445, 14.13], [10.181, 7.874, 9.476], [2.701, 0.739, 9.749], [8.635, 5.38, 7.811], [1.447, 2.0, 5.942], [6.707, 9.857, 10.515], [6.087, 2.093, 10.886], [6.589, 9.606, 12.122], [9.31, 5.455, 11.184], [3.19, 5.234, 12.06], [1.71, 0.561, 5.221], [4.23, 3.089, 9.444], [5.224, 8.787, 12.481], [3.375, 7.465, 6.179], [9.518, 6.581, 5.601], [5.936, 1.948, 12.488], [7.717, 8.217, 6.275], [4.518, 5.723, 9.414], [3.365, 7.484, 7.805], [2.111, 4.739, 6.325], [1.21, 9.25, 11.454], [8.258, 4.146, 8.786], [6.875, 0.624, 7.336], [3.033, 4.495, 7.62], [9.944, 7.774, 7.889], [6.696, 0.525, 12.928], [2.108, 4.822, 13.162], [5.924, 9.937, 6.788], [8.842, 2.826, 8.034], [9.047, 8.872, 10.037], [4.935, 7.755, 5.724], [0.576, 4.932, 6.823], [10.242, 9.147, 5.695], [1.085, 8.533, 10.009], [8.137, 10.168, 9.794], [5.786, 2.664, 9.429], [5.98, 1.523, 8.328], [10.16, 6.444, 10.209], [3.929, 8.301, 11.629], [8.906, 4.218, 10.235], [7.873, 8.804, 12.627], [1.67, 0.915, 8.552], [10.326, 1.927, 6.065], [8.086, 10.448, 8.181], [2.611, 4.584, 10.59], [0.633, 0.249, 11.499], [8.486, 10.364, 17.081], [9.503, 6.343, 17.109], [1.137, 4.553, 23.408], [2.019, 9.083, 16.71], [8.142, 5.998, 21.878], [4.579, 0.819, 19.762], [1.193, 8.001, 15.099], [9.784, 6.596, 19.02], [6.752, 1.83, 17.247], [0.327, 4.696, 15.176], [6.386, 2.163, 21.402], [6.383, 0.673, 18.908], [1.131, 2.11, 23.346], [0.306, 8.818, 17.784], [2.886, 3.406, 22.985], [1.191, 6.402, 19.78], [6.387, 3.413, 22.989], [0.94, 0.716, 19.677], [4.64, 9.804, 23.405], [2.834, 0.955, 18.764], [9.884, 7.405, 21.388], [0.072, 2.809, 19.477], [8.165, 0.648, 19.768], [2.883, 9.209, 18.589], [9.672, 10.325, 18.612], [5.475, 7.634, 15.583], [6.39, 10.132, 21.592], [8.143, 9.81, 23.403], [3.275, 4.126, 17.894], [2.89, 4.877, 21.593], [2.107, 0.501, 16.759], [2.917, 7.322, 19.288], [9.887, 10.132, 21.581], [6.801, 9.05, 15.213], [2.885, 2.156, 21.397], [4.7, 6.583, 19.69], [4.64, 0.747, 21.883], [9.89, 8.659, 22.971], [1.138, 0.744, 21.87], [9.879, 2.159, 21.391], [2.605, 3.85, 16.13], [4.634, 4.616, 12.429], [7.991, 6.062, 19.779], [8.139, 2.117, 23.354], [4.64, 5.995, 21.882], [9.958, 4.496, 18.784], [2.892, 8.658, 22.975], [6.4, 7.411, 21.396], [2.894, 7.404, 21.392], [2.892, 10.128, 21.584], [4.634, 4.556, 23.413], [2.005, 3.012, 18.999], [2.747, 6.173, 17.626], [1.14, 7.362, 23.341], [6.065, 9.321, 18.697], [5.814, 4.632, 14.107], [6.584, 7.453, 19.199], [8.15, 7.367, 23.353], [6.389, 4.883, 21.599], [7.21, 4.347, 15.898], [8.138, 0.751, 21.876], [1.139, 5.99, 21.874], [0.226, 3.459, 13.617], [4.633, 2.113, 23.359], [1.753, 2.131, 13.7], [4.645, 7.363, 23.351], [8.14, 4.561, 23.41], [9.889, 4.877, 21.589], [8.565, 8.355, 18.884], [6.395, 8.66, 22.981], [9.886, 3.407, 22.981], [1.141, 9.804, 23.396], [2.602, 1.946, 11.615], [3.22, 1.909, 15.276], [6.71, 6.502, 14.075], [6.492, 7.128, 17.196], [3.334, 6.865, 12.04], [9.348, 4.084, 16.586], [4.475, 5.883, 15.021], [6.027, 3.365, 16.794], [3.759, 8.522, 15.911], [7.946, 6.285, 11.597], [8.003, 7.138, 13.112], [8.122, 0.703, 15.062], [4.388, 1.709, 12.891], [9.872, 1.907, 17.949], [5.094, 3.101, 15.299], [9.325, 7.25, 14.272], [8.507, 8.21, 16.491], [3.946, 2.1, 17.56], [9.382, 2.481, 14.732], [5.26, 4.338, 18.002], [2.204, 5.858, 15.239]]}, "run_times": ["melt and quench of 2 cells with the learned potential PET-MAD, 64 runs (165 atoms): 3,140 to 6,475 s each on 4 vCPUs (AMD EPYC, Intel Xeon).", "r²SCAN relaxation in VASP, 128 runs (165 atoms): 1,196 to 7,557 s each on 16 vCPUs (AMD EPYC, Intel Xeon).", "HSE06 single point in VASP, 4 runs (165 atoms): 1,632 to 2,377 s each on 16 vCPUs (AMD EPYC)."]}